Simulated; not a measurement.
{"formula": "WAl4", "space_group": "Cm", "property": "relaxed structure and ground state", "method": {"name": "PBE0", "program": "dft", "in_general": "The crystal is relaxed with density functional theory in a plane-wave PAW code, using PBE0, a hybrid functional with a quarter of exact exchange, with spin. DFT starts from a learned potential's guess (PET-MAD or PET-OMat) where that lies near the starting structure, and from the starting structure too where the guess goes far. A few collinear magnetic orders are tried wherever a moment survives, and the relaxation keeps the starting symmetry unless such an order lowers it. All this is at 0 K, for perfectly ordered crystals, without zero-point energy, spin–orbit coupling, a Hubbard U or long-range dispersion forces. Here r²SCAN relaxes each crystal first and searches its magnetic orders. PBE0 then relaxes it again on a coarser k-mesh, and its energy is corrected to the usual mesh by the change that r²SCAN shows between the two. In HSE06, where we tested it, that leaves an error of about 2 meV per atom in an insulator, and up to 20 in a metal. Where both functionals give a crystal no moments and a gap of over 0.15 eV, and r²SCAN shows that the coarser mesh displaces its structure, that is corrected in the same way."}, "notes": ["PBE0 began from r²SCAN's result, and ran on a coarser k-mesh. Its energy is corrected to the usual mesh by the change that r²SCAN shows between the two, which in a metal leaves it uncertain by 5 to 20 meV per atom."], "values": {"volume_Å3_per_atom": 15.91, "density_g_per_cm3": 6.09, "formation_energy_eV_per_atom": -0.215, "band_gap_eV": 0.0, "magnetic_order": "ferromagnetic", "net_spin_moment_μB_per_formula_unit": 0.16, "largest_atomic_spin_moment_μB": 0.09}, "structure": {"cell": {"a": 5.242, "b": 17.734, "c": 5.212, "beta": 99.86}, "sites": [["W", "2a", 0, 0, 0], ["W", "4b", 0.1561, 0.3628, 0.6583], ["Al", "2a", 0.4856, 0, 0.8396], ["Al", "2a", 0.8425, 0, 0.4798], ["Al", "4b", 0.1718, 0.1175, 0.7757], ["Al", "4b", 0.3031, 0.2358, 0.4092], ["Al", "4b", 0.3043, 0.3774, 0.1801], ["Al", "4b", 0.3284, 0.0771, 0.3041], ["Al", "4b", 0.4638, 0.2501, 0.9172]], "relaxed_in": "PBE0", "starting_structure": "a calculated one from the Materials Project", "before_relaxation": {"space_group": "Cm", "cell": {"a": 5.238, "b": 17.684, "c": 5.199, "beta": 99.7}, "sites": [["W", "2a", 0, 0, 0], ["W", "4b", 0.1607, 0.3634, 0.6632], ["Al", "2a", 0.486, 0, 0.8409], ["Al", "2a", 0.8436, 0, 0.4792], ["Al", "4b", 0.1753, 0.1183, 0.7773], ["Al", "4b", 0.2987, 0.2342, 0.4128], ["Al", "4b", 0.3148, 0.3754, 0.1868], ["Al", "4b", 0.3345, 0.077, 0.3039], ["Al", "4b", 0.4672, 0.2497, 0.9216]]}}, "notes_on_the_results": {"notes": ["Relaxed WAl₄: space group Cm, 15 atoms in the primitive cell, 15.91 Å³ per atom, 6.09 g/cm³", "Neighbours: W1 has 10 Al at 2.53 to 2.81 Å and 2 W at 3.35 Å. W2 has 11 Al at 2.53 to 2.84 Å and 1 W at 3.35 Å. Al1 and Al2 have 9 Al at 2.64 to 3.16 Å and 4 W at 2.68 to 2.84 Å. Al3 and Al5 have 3 W at 2.62 to 2.75 Å and 8 Al at 2.64 to 3.11 Å. Al4 has 8 Al at 2.65 to 3.00 Å and 2 W at 2.71 and 2.77 Å. Al6 has 2 W at 2.53 Å and 10 Al at 2.74 to 3.16 Å [distorted icosahedron]. Al7 has 9 Al at 2.62 to 3.05 Å and 2 W at 2.70 and 2.77 Å.", "Formation energy: −0.215 eV per atom, from bcc W (space group Im-3m) and fcc Al (space group Fm-3m).", "Magnetism: ferromagnetic, with a net moment of 0.16 μB per formula unit (μ₀M = 0.023 T). The moments within atomic spheres, whose radii are about 0.4 of each atom's shortest bond and so grow with it, are W1 0.08, W2 0.09 μB. r²SCAN gives smaller moments or none. These came from a start with parallel high spins in PBE0, which ended 1 meV per atom below its run from r²SCAN's state, before any atom moved. Opposed spins of that size weren't tried, so they may lie lower.", "r²SCAN had relaxed the crystal to 15.85 Å³ per atom.", "Band gap (PBE0): none, so it is a metal."]}, "run_times": {"this_calculation": ["r²SCAN single point, 8 runs (15 atoms): from 11 s (60 k-points) to 45 s (60 k-points, spin-polarised) on 4 vCPUs (AMD EPYC), summing to 2.8 min.", "r²SCAN single point, 11 runs: from 9 s (15 atoms, 162 k-points, spin-polarised, light settings) to 40 s (15 atoms, 400 k-points, spin-polarised) on 16 vCPUs, summing to 3.6 min.", "r²SCAN relaxation (15 atoms, 216 k-points, 6 steps): 12 s on 16 vCPUs (AMD EPYC).", "PBE0 single point, 3 runs (15 atoms, 60 k-points): from 2.7 min to 7.8 min (spin-polarised) on 16 vCPUs, summing to 15 min.", "PBE0 relaxation, 2 runs (15 atoms, 60 k-points, 6 steps): 7.7 min and 23 min (spin-polarised) on 16 vCPUs (Intel Xeon).", "Together these used 13 vCPU-hours."]}}